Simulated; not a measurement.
{"formula": "LaCo2PN", "space_group": "Cmcm", "property": "Bader charges", "method": {"name": "r²SCAN, with Bader's analysis of the density", "program": "our DFT code", "known_error": "In our tests on over 100 crystals, our DFT code's and VASP's mean charges of an element differed by 0.01 e in the median, and by about 0.3 e at most, in perchlorates, where our DFT code's match a calculation with all the electrons."}, "notes": ["A Bader charge is not an oxidation state: in a salt it's usually smaller, and in an alloy it also counts how the atoms share the space.", "Our own script averages the atoms' charges, and gives any maximum of the density on a bond between two like atoms of a non-metal or metalloid to those atoms.", "Electrons between the atoms, as in an electride, count as an atom's unless the density has a maximum there.", "The remaining notes are on the crystal's structure and ground state.", "r²SCAN can give a metal moments that are too large, or that the real one lacks, and can choose the wrong order.", "r²SCAN puts the magnetic metals Cr, Fe and Co too low in energy beside many of their compounds, so this crystal's energy above the hull may be too high."], "caution": "The crystal's structure or ground state is in some doubt; see the notes after the results.", "values": {"mean_charges_e": {"La": 1.72, "Co": 0.35, "P": -0.89, "N": -1.52}, "mean_basin_volumes_Å3": {"La": 17.8, "Co": 11.2, "P": 16.7, "N": 11.8}}, "structure": {"cell": {"a": 3.672, "b": 10.954, "c": 6.835}, "sites": [["La", "4c", 0, 0.4585, 0.25], ["Co", "8f", 0, 0.1739, 0.0526], ["P", "4c", 0, 0.7305, 0.25], ["N", "4a", 0, 0, 0]], "relaxed_in": "r²SCAN", "starting_structure": "a calculated one from the Alexandria database"}, "ground_state": {"method": "r²SCAN", "program": "our DFT code", "energy_above_hull_meV_per_atom": 157, "magnetic_order": "antiferromagnetic"}, "notes_on_the_results": {"notes": ["The remaining notes are on the crystal's structure and ground state.", "Against the structure on which the magnetic orders were first compared, the lowest one's relaxation strains the crystal by up to 1.2% and shifts atoms by up to 0.05 Å."]}, "run_times": {"this_property": ["Our DFT code, r²SCAN single point with Bader charges (10 atoms, 800 k-points, spin-polarised): 76 s on 16 vCPUs (Intel Xeon)."]}}